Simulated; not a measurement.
{"step": "Rh(CH2CHCH2)(CO)2* → Rh(CO)2* + CH2CHCH2*", "covered_by": "H*, 20 in the cell, or 12.6 a nm²", "face": "MnP-type RhSi(011)", "about": "Part of a network of reactions for the thermal atomic layer deposition of RhSi on itself. The slab was cut from the crystal at rev-vdW-DF2's lattice (a = 5.570, b = 3.107, c = 6.393 Å), and is 7.0 Å thick, with its lowest 50% of atoms held and Si outermost. In rev-vdW-DF2 it had the lowest surface energy of 38 endings of 9 low-index faces that aren't polar, each in its smallest cell, at chemical potentials midway between those of the film's equilibria with its two neighbouring solids. In rev-vdW-DF2's tests of this slab with Cl, CO and an adatom, a finer k-mesh than the energies' moved an energy of adsorption by up to 0.02 eV (1.2%), and more held layers by 0.05 eV (3.8%), where the percentages are of those energies' mean size. The film is taken to be this form of the crystal, though it may grow in another, or be amorphous.", "method": "Plane-wave PAW DFT in our DFT code. rev-vdW-DF2 made the structures and vibrations, from starts that learned potentials proposed, and r²SCAN+rVV10, optB88-vdW and RPBE are single points on those structures. optB88-vdW is close kin to rev-vdW-DF2, so their agreement shows little. RPBE has no dispersion, so it binds large fragments too weakly, to the slab and to each other. A star marks what is adsorbed. Energies are electronic, with no zero-point energy unless they say so. PET-MAD ran with D3 dispersion. The slab is Rh48Si48, with its lowest 48 atoms held, in a cell of 1.58 nm² by 25 Å, with a dipole correction. Its k-mesh is 2×2 shifted for structures and 2×2 shifted for energies, which are extrapolated from a Gaussian smearing of 0.2 eV. Each energy had a search for lower electronic states. rev-vdW-DF2's also tested for a magnet, and the other methods have spin only where it found one. In a bond or a structure the slab's atoms are marked (s) and the layer's (l), and z is from the slab's highest atom under the layer alone. Atoms count as bonded within 1.22 times the sum of their covalent radii plus 0.1 Å, and hollows of different stacking aren't told apart. Wavenumbers are with the slab held still, so by the reduced mass the stretch of a bond to one of its atoms is too low, by up to about half where that atom is much the lighter. The layer is held still too, so the stretch of a heavy atom's bond to one of its light atoms can be several times too low. The layer's copies are spectators, and whatever the equation names is added to them. Every structure has that same count, which stay whole on the slab but are arranged anew, and its energy is taken against the layer alone, as its own search arranged it, which needn't be the lowest way. What is added can squeeze the spectators into the rest of a small cell, which can cost more than on a wide face at this coverage. Only a metal atom that is added, bare or in a complex, may bond to spectators, and not if one of its ligands is their like. Any other bond to one counts as another species, and so as another step. Whether such a layer would form, or last at a process's temperature, isn't tested here. Each reactant and product is at its lowest found, in a cell of its own with the whole layer. But Rh(CH2CHCH2)(CO)2* was sought by landing the free molecule, so a lower form may lie behind a barrier. A path may pass through such a form, and the values still count from the given one.", "the_layer_alone_in_rev-vdW-DF2": {"copies_by_their_bonds": {"H to 1 Rh": 12, "H to 1 Si": 8}}, "search": "The learned potential PET-MAD began 32 scans, tried tops in 96 further arrangements of the spectators, and refined the lowest. DFT tried 1 of its lowest paths, and a lower one may exist. Moves between sites, of the spectators too, are taken to be faster than the step.", "known_errors": ["Against 15 barriers of small molecules on Ru, Rh, Ir and NiAl, derived from measurements (three are those of functionals that match molecular beams, one of them RPBE), the mean absolute error was 0.41 eV (46% of the mean size) in rev-vdW-DF2, 0.50 (55%) in r²SCAN+rVV10, 0.35 (39%) in optB88-vdW and 0.16 (18%) in RPBE. On average rev-vdW-DF2 put the 7 from the gas 0.56 eV (77%) too low, the 5 splittings on the surface 0.29 eV (31%) too low and the 3 recombinations 0.28 eV (22%) too high. In rev-vdW-DF2, 29 differences between them of over 0.2 eV (0.87 on average) were 58% off, and 86% had the right sign. So rev-vdW-DF2 missed our pass mark (0.2 eV and 25%, with differences under 50% off and 85% right in sign). RPBE met it. Trends between faces are barely tested. No measured case had a halogen, a precursor or a large ligand, or was on Mo or a silicide.", "In all 26 whole reactions that were checked against tabulated enthalpies (of metal halides, carbonyls and RuO₄), all four methods put the way from the gaseous precursor to the film too far uphill, by a mean 1.6 to 1.9 eV a molecule (47% to 57% of the mean size). Their spread doesn't show this error, and how it's shared among the steps is unknown.", "That check is of clean faces. Among spectators only two values were checked, water's binding among O on Ru and CO's barrier to burning among O on Rh (with 0.44 of a layer, against the measured 0.5), and the mean absolute error was 0.18 eV (20% of the mean size) in rev-vdW-DF2, 0.33 (37%) in r²SCAN+rVV10, 0.18 (21%) in optB88-vdW and 0.27 (30%) in RPBE. These are too few for a pass.", "A lower arrangement may exist. A fragment that is no step's reactant has seldom had such a start.", "Of 161 random states and tops on covered faces, a search twice as long from another seed found one lower by over 0.1 eV for 29 (18%), by 1.12 eV at most, and only a higher one for 25. It found one for 1 of the 2 that had none.", "In 14 random cases with no spin in the narrower cells, VASP's r²SCAN+rVV10 gave the saddles' heights over their two ends within 0.008 eV of this program's on average (1.0% of their mean size), and 0.04 eV at worst."], "outcome": "On the lowest proposed path DFT couldn't converge this step's saddle, so the barrier is only an estimate, which may be too high or too low. The top is no stationary point: DFT relaxed it with its reacting coordinates held where PET-MAD's path was highest, and with springs on any other bond within the adsorbate that was about to part. Its distances from the slab were held too, as a first relaxation slid away from that point or was otherwise unsound. ", "top_above_the_reactants_eV": {"clean": {"rev-vdW-DF2": 0.15, "r²SCAN+rVV10": 0.16, "optB88-vdW": 0.06, "RPBE": -0.15}}, "top_above_the_free_molecule_eV": {"clean": {"rev-vdW-DF2": -2.68, "r²SCAN+rVV10": -2.99, "optB88-vdW": -2.68, "RPBE": -1.18}}, "entrance": "PET-MAD pressed the molecule through the layer onto the slab and lifted it off in several ways, and DFT relaxed only the highest point of the lowest one or two, with the height of its centre held and springs that keep its bonds from stretching far, which can raise it. A point whose layer then moved by over 0.8 Å is passed over, so the easiest way in may be lower. It lay 3.8 Å from the slab, and at -0.29 eV against the free molecule in rev-vdW-DF2. So no clear barrier over the gas was seen, but the potential may hide one further in.", "in_rev-vdW-DF2": {"apart": {"Rh(CH2CHCH2)(CO)2*": "Rh to 4 Rh and 2 Si; C to 1 Si; C to 1 Rh (×2); Rh to a spectator's H"}, "at_the_top": {"bonds_to_the_slab_Å": {"Rh1–Si(s)": [2.3, 2.4], "Rh1–Rh(s)": [2.73, 2.75, 2.79, 2.85], "C2–Si(s)": [1.94], "C10–Rh(s)": [2.05], "C12–Rh(s)": [2.06]}, "own_bonds_Å": {"C2–C5": 1.5, "C5–C7": 1.34, "Rh1–C10": 2.07, "C10–O11": 1.17, "Rh1–C12": 2.04, "C12–O13": 1.18}, "bader_charge_e": -1.29, "bader_charges_e": {"Rh1": -0.2, "C2": -0.61, "C5": -0.04, "C7": -0.06, "C10": 0.85, "O11": -1.08, "C12": 0.8, "O13": -1.08}, "work_function_eV": {"the_layer_alone": 5.13, "with_it": 5.17}, "wavenumbers_cm-1": "25 59 72 88 106 138 155 165 203 216 227 231 330 353 392 406 425 431 465 486 679 730 902 916 980 997 1094 1169 1282 1382 1410 1618 1809 1876 2927 2988 3039 3041 3134", "to_the_nearest_spectators_Å": ["Rh1–H(l) 1.79", "H6–H(l) 2.42", "O11–H(l) 2.45"]}}, "notes": ["Where a top lies below the reactants or the products, the barrier is only the rise to the higher of those.", "In RPBE the reactant lies above the free molecule at this structure, so barriers and rates from that state mean little there."], "notes_on_the_results": {"doubts": ["The top, with the layer, moves an atom of the slab by about 0.89 Å, so it doesn't simply lie on the face as that was cut."]}, "run_times": ["a search for a fragment's layers with the learned potential PET-MAD (134 atoms): 4,256 s on 16 vCPUs (AMD EPYC).", "anneals by molecular dynamics, and relaxations with a learned potential, and not DFT (116 atoms): 100 s on one shared H100.", "relaxations with a learned potential, and not DFT (116 atoms): 1 s on one shared H100.", "rev-vdW-DF2 relaxation of a slab in our DFT code, 5 runs (116 atoms): 66 to 333 s each on 16 vCPUs (AMD EPYC, Intel Xeon).", "rev-vdW-DF2 single point on a slab in our DFT code, with a search for lower electronic states, 4 runs (116 to 129 atoms): 105 to 353 s each on 16 vCPUs (AMD EPYC, Intel Xeon).", "a search for a fragment's poses with the learned potential PET-MAD (109 atoms): 1,769 s on 16 vCPUs (AMD EPYC).", "a search for a step's saddles with the learned potential PET-MAD, 2 runs (109 to 129 atoms): 1,988 to 3,117 s each on 16 vCPUs (AMD EPYC, Intel Xeon).", "a search for a fragment's poses among spectators with the learned potential PET-MAD (129 atoms): 1,085 s on 16 vCPUs (AMD EPYC).", "rev-vdW-DF2 search for a saddle and its ends in our DFT code, with the learned potential PET-MAD choosing the steps (129 atoms): 1,068 s on 16 vCPUs (AMD EPYC).", "r²SCAN+rVV10 single point on a slab in our DFT code, with a search for lower electronic states, 2 runs (116 to 129 atoms): 126 to 163 s each on 16 vCPUs (AMD EPYC).", "optB88-vdW single point on a slab in our DFT code, with a search for lower electronic states, 2 runs (116 to 129 atoms): 92 to 157 s each on 16 vCPUs (AMD EPYC, Intel Xeon).", "RPBE single point on a slab in our DFT code, with a search for lower electronic states, 2 runs (116 to 129 atoms): 32 to 47 s each on 16 vCPUs (AMD EPYC, Intel Xeon).", "rev-vdW-DF2 relaxation of a held top in our DFT code, with the learned potential PET-MAD choosing the steps (129 atoms): 134 s on 16 vCPUs (AMD EPYC).", "rev-vdW-DF2 force constants of an adsorbate by finite differences in our DFT code, 3 runs (129 atoms): 565 to 1,160 s each on 16 vCPUs (AMD EPYC, Intel Xeon)."]}